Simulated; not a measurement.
{"formula": "MoPt12Al3", "space_group": "P4/mmm", "property": "relaxed structure and formation energy", "method": {"name": "r²SCAN", "program": "our DFT code", "known_error": "On alloys and other crystals with few anions or none in our tests, it missed measured formation enthalpies by 0.05 eV per atom and volumes by 1.5% on average. Its competing phases and elements may have used any of our builds. Put on one zero, their energies agreed within 0.13 meV per atom in nine of ten, but about one magnetic run in fifty ended in another state."}, "notes": ["A learned potential took the relaxation's first steps, and DFT finished it. No distortion of lower symmetry was looked for, except any that an order of spins or orbitals brings, so the crystal may be unstable against one.", "The values with spin–orbit coupling rest on a further run, with no atom moved and the spins started along c. All the others leave it out. In our tests on six compounds, our DFT code and VASP differed by 0.01 eV per atom on average in the coupling's effect on the formation energy.", "The hull is built from a list of measured and predicted phases of these elements, in the same method. Most of those were relaxed by a learned potential and then loosely by DFT, which in a few left the potential's cell as it was.", "In our tests the cohesive energies of 22 transition metals missed by 0.4 eV per atom on average, and a compound carries its elements' errors in proportion.", "The states at the Fermi level are averaged over about 0.1 eV.", "A label such as Pt1 counts that element's sites, in the structure's order.", "The formation energy is relative to bcc Mo, fcc Pt and fcc Al.", "Our list of phases has no other structure of this formula, so none was compared.", "r²SCAN can give a metal moments that are too large, or that the real one lacks, and can choose the wrong order."], "caution": "Some of these results are doubtful; see the notes after them.", "values": {"formation_energy_eV_per_atom": -0.613, "energy_above_hull_meV_per_atom": 20, "cohesive_energy_eV_per_atom": 5.9, "band_gap_eV": 0.0, "states_at_fermi_level_per_eV_per_atom": 0.52, "unenhanced_sommerfeld_coefficient_mJ_per_K2_per_mol_of_atoms": 1.22, "density_g_per_cm3": 17.55, "volume_Å3_per_atom": 14.89, "magnetic_order": "ferromagnetic", "kind_of_order_is_decided_in_this_method": false, "net_moment_μB_per_formula_unit": 0.73, "formation_energy_with_spin_orbit_eV_per_atom": -0.59, "band_gap_with_spin_orbit_eV": 0.0, "states_at_fermi_level_with_spin_orbit_per_eV_per_atom": 0.49, "dimensions_of_bonding": 3, "is_polar": false, "nearest_neighbours_Å": {"Pt–Al": 2.68, "Mo–Pt": 2.75, "Pt–Pt": 2.75}, "neighbours": {"Mo": "12 Pt (8 at 2.75 and 4 at 2.76 Å) [cuboctahedron]", "Pt1": "8 Pt at 2.75 Å and 4 Mo at 2.76 Å [cuboctahedron]", "Pt2 and Pt3": "8 Pt at 2.75 to 2.77 Å and 4 Al at 2.76 to 2.77 Å [cuboctahedron]", "Pt4": "2 Mo at 2.75 Å, 8 Pt (2 at 2.75, 4 at 2.76 and 2 at 2.77 Å) and 2 Al at 2.87 Å [cuboctahedron]", "Pt5": "4 Al (2 at 2.68 and 2 at 2.75 Å) and 8 Pt (2 at 2.75, 4 at 2.76 and 2 at 2.77 Å) [cuboctahedron]", "Al1 and Al2": "12 Pt at 2.68 to 2.87 Å [cuboctahedron]"}, "shortest_distances_of_other_pairs_Å": {"Al–Al": 3.77, "Mo–Mo": 3.91}, "lowest_mixture_of_other_formulas": [{"formula": "Pt3Al", "space_group": "P4/mbm", "share_of_atoms": 0.75, "formation_energy_eV_per_atom": -0.736, "structure_is_from": "the Materials Project"}, {"formula": "MoPt4", "space_group": "I4/m", "share_of_atoms": 0.156, "formation_energy_eV_per_atom": -0.279, "structure_is_by_analogy": true}, {"formula": "MoPt2", "space_group": "Immm", "share_of_atoms": 0.094, "formation_energy_eV_per_atom": -0.387, "structure_is_from": "the Materials Project"}], "energy_above_that_mixture_meV_per_atom": 20}, "structure": {"cell": {"a": 3.906, "c": 15.617}, "sites": [["Mo", "1a", 0, 0, 0], ["Pt", "1c", 0.5, 0.5, 0], ["Pt", "1d", 0.5, 0.5, 0.5], ["Pt", "2h", 0.5, 0.5, 0.2499], ["Pt", "4i", 0, 0.5, 0.1244], ["Pt", "4i", 0, 0.5, 0.3759], ["Al", "1b", 0, 0, 0.5], ["Al", "2g", 0, 0, 0.2587]], "relaxed_in": "r²SCAN", "before_relaxation": {"source": "a calculated one from the Alexandria database", "space_group": "P4/mmm", "cell": {"a": 3.936, "c": 15.733}, "sites": [["Mo", "1a", 0, 0, 0], ["Pt", "1c", 0.5, 0.5, 0], ["Pt", "1d", 0.5, 0.5, 0.5], ["Pt", "2h", 0.5, 0.5, 0.2498], ["Pt", "4i", 0, 0.5, 0.1241], ["Pt", "4i", 0, 0.5, 0.3758], ["Al", "1b", 0, 0, 0.5], ["Al", "2g", 0, 0, 0.2587]]}}, "notes_on_the_results": {"notes": ["The magnetic order is undecided, since the lowest states are too close to rank with confidence."]}, "run_times": {"relaxation_and_ground_state": ["The learned potential PET-MAD, first guess at the structure, which DFT may not use (16 atoms): 13 s on 4 vCPUs (AMD EPYC).", "Our DFT code, r²SCAN single point, 4 runs (16 atoms): from 9 s (196 k-points, light settings) to 21 s (200 k-points, spin-polarised, light settings) on 4 vCPUs, summing to 67 s.", "Our DFT code, r²SCAN single point, 7 runs (spin-polarised): from 20 s (16 atoms, 256 k-points, light settings) to 82 s (32 atoms, 128 k-points, light settings) on 16 vCPUs, summing to 5.6 min.", "Our DFT code, r²SCAN relaxation (16 atoms, 196 k-points, spin-polarised, 5 steps): 33 s on 16 vCPUs (Intel Xeon).", "Our DFT code, r²SCAN single point, 3 runs (spin-polarised, light settings): from 3.6 min (32 atoms, 100 k-points) to 14 min (64 atoms, 50 k-points) on 16 vCPUs (Intel Xeon), summing to 27 min.", "Our DFT code, r²SCAN single point with band energies (16 atoms, 1,152 k-points, bands at 111 k-points, spin-polarised): 79 s on 16 vCPUs (Intel Xeon).", "Our DFT code, r²SCAN single point with density of states, 2 runs (16 atoms, 98 k-points, 784-point k-mesh for the density of states, spin-polarised): 23 to 41 s each on 16 vCPUs (Intel Xeon).", "Our DFT code, r²SCAN+SOC single point with density of states (16 atoms, 98 k-points, 784-point k-mesh for the density of states): 81 s on 16 vCPUs (Intel Xeon).", "Together these used 9.8 vCPU-hours."]}}